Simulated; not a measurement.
{"formula": "LiSm2OsO6", "space_group": "P2_1/c", "property": "infrared spectrum", "method": {"name": "r²SCAN, from the harmonic vibrations at Γ and the Born charges, with those charges from Berry phases, and with the electronic permittivity in HSE06", "program": "our DFT code", "known_error": "In our tests of r²SCAN on 200 measured infrared and Raman lines of 41 crystals, half of the frequencies were within 1.6% and nine in ten within 7%, soft ones worst, but no intensity was compared with a measurement; none of those tests used our PAW files with 4f in the core or was on a magnet."}, "notes": ["In our tests HSE06's electronic permittivity was 5% below the measured one in MnO, and 7 to 25% below PBEsol+U's in four oxides.", "By symmetry, the optical modes are 12Ag + 12Bg, seen in Raman spectra alone; and 17Au + 16Bu, seen in infrared spectra alone.", "Only a few kinds of bond are examined in naming a mode's motion, so it may also stretch others.", "The magnetic order has less symmetry than the atoms, and the modes are averaged over its domains, so any splitting that it causes is left out.", "The lines are at their harmonic, transverse frequencies. Stability away from Γ wasn't calculated. Intensities are areas, averaged over directions and for a mole of the formula as it's written. A relative one has the largest as 100, and is null where symmetry forbids the line. Brackets give the direction of the field that is absorbed. Only the main shares of the kinetic energy are given.", "The values leave out spin–orbit coupling.", "The remaining notes are on the crystal's structure and ground state.", "Sm is calculated as trivalent, with its 4f electrons held in the core, so their moment and levels are left out. Its PAW file is pslibrary's, regenerated with an added f projector that was set by agreement with VASP.", "Sm's empty 4f level may really lie below the conduction band, and narrow the gap.", "A non-collinear magnetic order, of which none was calculated, may be lower.", "With spin–orbit coupling a gap in r²SCAN is usually too narrow, so it needn't be nearer the real one than the gap without.", "The ground state's values with spin–orbit coupling are our DFT code's without it, plus the changes that VASP finds in r²SCAN, since our DFT code can't add it with our PAW files that hold 4f electrons in the core.", "The magnetic orders were compared without spin–orbit coupling, which is strong on Os, and can change which is lowest.", "r²SCAN can choose the wrong magnetic order, or give one to a crystal that really has none."], "caution": "Some of these results are doubtful; see the notes after them.", "structure": {"cell": {"a": 5.367, "b": 5.762, "c": 9.295, "beta": 124.53}, "sites": [["Li", "2a", 0, 0, 0], ["Sm", "4e", 0.2301, 0.0739, 0.7487], ["Os", "2d", 0.5, 0, 0.5], ["O", "4e", 0.1505, 0.1835, 0.4499], ["O", "4e", 0.2669, 0.7097, 0.4442], ["O", "4e", 0.3598, 0.0347, 0.2552]], "relaxed_in": "r²SCAN", "starting_structure": "a calculated one from the Materials Project"}, "values": {"infrared_active_lines": 33, "strongest_line_cm-1": 309, "its_intensity_km_per_mol": 1022, "total_intensity_km_per_mol": 8926, "highest_polar_longitudinal_frequency_cm-1": 701, "lines": [{"frequency_cm-1": 73, "symmetry": "Au (∥ b)", "relative_intensity": 0, "raman_active": false, "kinetic_energy": "Sm 55%, Os 33%"}, {"frequency_cm-1": 97, "symmetry": "Au (∥ b)", "relative_intensity": 0, "raman_active": false, "kinetic_energy": "Sm 84%"}, {"frequency_cm-1": 101, "symmetry": "Bu (⊥ b)", "relative_intensity": 0, "raman_active": false, "kinetic_energy": "Os 46%, Sm 44%"}, {"frequency_cm-1": 102, "symmetry": "Bg", "relative_intensity": null, "raman_active": true, "kinetic_energy": "Sm 96%"}, {"frequency_cm-1": 108, "symmetry": "Ag", "relative_intensity": null, "raman_active": true, "kinetic_energy": "Sm 96%"}, {"frequency_cm-1": 133, "symmetry": "Ag", "relative_intensity": null, "raman_active": true, "kinetic_energy": "Sm 94%"}, {"frequency_cm-1": 135, "symmetry": "Ag", "relative_intensity": null, "raman_active": true, "kinetic_energy": "Sm 91%"}, {"frequency_cm-1": 146, "symmetry": "Bu (⊥ b)", "relative_intensity": 32, "raman_active": false, "kinetic_energy": "Sm 46%, Os 41%"}, {"frequency_cm-1": 146, "symmetry": "Bg", "relative_intensity": null, "raman_active": true, "kinetic_energy": "Sm 87%"}, {"frequency_cm-1": 148, "symmetry": "Au (∥ b)", "relative_intensity": 3, "raman_active": false, "kinetic_energy": "Os 68%, Sm 18%", "motion": "shifts OsO₆ groups"}, {"frequency_cm-1": 154, "symmetry": "Bu (⊥ b)", "relative_intensity": 17, "raman_active": false, "kinetic_energy": "Os 48%, Sm 40%"}, {"frequency_cm-1": 158, "symmetry": "Au (∥ b)", "relative_intensity": 6, "raman_active": false, "kinetic_energy": "Os 60%, Sm 24%, O 15%", "motion": "shifts OsO₆ groups"}, {"frequency_cm-1": 166, "symmetry": "Bg", "relative_intensity": null, "raman_active": true, "kinetic_energy": "Sm 91%"}, {"frequency_cm-1": 172, "symmetry": "Bu (⊥ b)", "relative_intensity": 17, "raman_active": false, "kinetic_energy": "Sm 53%, Os 23%, O 21%"}, {"frequency_cm-1": 183, "symmetry": "Au (∥ b)", "relative_intensity": 16, "raman_active": false, "kinetic_energy": "Sm 54%, Os 34%"}, {"frequency_cm-1": 239, "symmetry": "Bg", "relative_intensity": null, "raman_active": true, "kinetic_energy": "O 91%", "motion": "turns OsO₆ groups"}, {"frequency_cm-1": 248, "symmetry": "Ag", "relative_intensity": null, "raman_active": true, "kinetic_energy": "O 88%", "motion": "turns OsO₆ groups"}, {"frequency_cm-1": 258, "symmetry": "Au (∥ b)", "relative_intensity": 45, "raman_active": false, "kinetic_energy": "Li 85%"}, {"frequency_cm-1": 262, "symmetry": "Bu (⊥ b)", "relative_intensity": 3, "raman_active": false, "kinetic_energy": "Li 89%"}, {"frequency_cm-1": 275, "symmetry": "Bg", "relative_intensity": null, "raman_active": true, "kinetic_energy": "O 93%", "motion": "turns OsO₆ groups"}, {"frequency_cm-1": 278, "symmetry": "Ag", "relative_intensity": null, "raman_active": true, "kinetic_energy": "O 98%", "motion": "turns OsO₆ groups"}, {"frequency_cm-1": 279, "symmetry": "Au (∥ b)", "relative_intensity": 11, "raman_active": false, "kinetic_energy": "O 85%", "motion": "bends OsO₆ groups"}, {"frequency_cm-1": 296, "symmetry": "Bu (⊥ b)", "relative_intensity": 15, "raman_active": false, "kinetic_energy": "O 71%, Li 20%", "motion": "bends OsO₆ groups"}, {"frequency_cm-1": 298, "symmetry": "Au (∥ b)", "relative_intensity": 2, "raman_active": false, "kinetic_energy": "Li 63%, O 32%"}, {"frequency_cm-1": 303, "symmetry": "Bg", "relative_intensity": null, "raman_active": true, "kinetic_energy": "O 96%", "motion": "turns OsO₆ groups"}, {"frequency_cm-1": 309, "symmetry": "Bu (⊥ b)", "relative_intensity": 100, "raman_active": false, "kinetic_energy": "Li 48%, O 42%"}, {"frequency_cm-1": 313, "symmetry": "Ag", "relative_intensity": null, "raman_active": true, "kinetic_energy": "O 98%", "motion": "turns OsO₆ groups"}, {"frequency_cm-1": 319, "symmetry": "Bu (⊥ b)", "relative_intensity": 62, "raman_active": false, "kinetic_energy": "O 57%, Li 25%, Os 16%", "motion": "bends OsO₆ groups"}, {"frequency_cm-1": 333, "symmetry": "Au (∥ b)", "relative_intensity": 38, "raman_active": false, "kinetic_energy": "O 85%", "motion": "bends OsO₆ groups"}, {"frequency_cm-1": 342, "symmetry": "Au (∥ b)", "relative_intensity": 4, "raman_active": false, "kinetic_energy": "O 78%, Li 20%", "motion": "bends OsO₆ groups"}, {"frequency_cm-1": 344, "symmetry": "Bu (⊥ b)", "relative_intensity": 12, "raman_active": false, "kinetic_energy": "O 93%", "motion": "bends OsO₆ groups"}, {"frequency_cm-1": 366, "symmetry": "Au (∥ b)", "relative_intensity": 10, "raman_active": false, "kinetic_energy": "O 81%", "motion": "bends OsO₆ groups"}, {"frequency_cm-1": 374, "symmetry": "Ag", "relative_intensity": null, "raman_active": true, "kinetic_energy": "O 98%", "motion": "bends OsO₆ groups"}, {"frequency_cm-1": 381, "symmetry": "Bu (⊥ b)", "relative_intensity": 54, "raman_active": false, "kinetic_energy": "O 80%", "motion": "bends OsO₆ groups"}, {"frequency_cm-1": 391, "symmetry": "Bg", "relative_intensity": null, "raman_active": true, "kinetic_energy": "O 96%", "motion": "bends OsO₆ groups"}, {"frequency_cm-1": 395, "symmetry": "Au (∥ b)", "relative_intensity": 50, "raman_active": false, "kinetic_energy": "Li 75%, O 24%"}, {"frequency_cm-1": 397, "symmetry": "Bu (⊥ b)", "relative_intensity": 53, "raman_active": false, "kinetic_energy": "O 78%", "motion": "bends OsO₆ groups"}, {"frequency_cm-1": 413, "symmetry": "Ag", "relative_intensity": null, "raman_active": true, "kinetic_energy": "O 99%", "motion": "bends OsO₆ groups"}, {"frequency_cm-1": 415, "symmetry": "Bu (⊥ b)", "relative_intensity": 44, "raman_active": false, "kinetic_energy": "Li 69%, O 27%"}, {"frequency_cm-1": 431, "symmetry": "Au (∥ b)", "relative_intensity": 61, "raman_active": false, "kinetic_energy": "O 92%", "motion": "bends OsO₆ groups"}, {"frequency_cm-1": 438, "symmetry": "Bg", "relative_intensity": null, "raman_active": true, "kinetic_energy": "O 98%", "motion": "bends OsO₆ groups"}, {"frequency_cm-1": 439, "symmetry": "Ag", "relative_intensity": null, "raman_active": true, "kinetic_energy": "O 99%", "motion": "bends OsO₆ groups"}, {"frequency_cm-1": 449, "symmetry": "Au (∥ b)", "relative_intensity": 0, "raman_active": false, "kinetic_energy": "O 84%", "motion": "bends OsO₆ groups"}, {"frequency_cm-1": 490, "symmetry": "Bg", "relative_intensity": null, "raman_active": true, "kinetic_energy": "O 100%", "motion": "bends OsO₆ groups"}, {"frequency_cm-1": 494, "symmetry": "Bu (⊥ b)", "relative_intensity": 4, "raman_active": false, "kinetic_energy": "O 96%", "motion": "bends OsO₆ groups"}, {"frequency_cm-1": 551, "symmetry": "Bu (⊥ b)", "relative_intensity": 12, "raman_active": false, "kinetic_energy": "O 88%", "motion": "stretches Os–O antisymmetrically"}, {"frequency_cm-1": 558, "symmetry": "Au (∥ b)", "relative_intensity": 57, "raman_active": false, "kinetic_energy": "O 89%", "motion": "stretches Os–O antisymmetrically"}, {"frequency_cm-1": 566, "symmetry": "Bu (⊥ b)", "relative_intensity": 84, "raman_active": false, "kinetic_energy": "O 89%", "motion": "stretches Os–O antisymmetrically"}, {"frequency_cm-1": 569, "symmetry": "Ag", "relative_intensity": null, "raman_active": true, "kinetic_energy": "O 100%", "motion": "stretches Os–O antisymmetrically"}, {"frequency_cm-1": 574, "symmetry": "Au (∥ b)", "relative_intensity": 0, "raman_active": false, "kinetic_energy": "O 86%", "motion": "stretches Os–O antisymmetrically"}, {"frequency_cm-1": 579, "symmetry": "Bu (⊥ b)", "relative_intensity": 57, "raman_active": false, "kinetic_energy": "O 88%", "motion": "stretches Os–O antisymmetrically"}, {"frequency_cm-1": 583, "symmetry": "Ag", "relative_intensity": null, "raman_active": true, "kinetic_energy": "O 100%", "motion": "stretches Os–O antisymmetrically"}, {"frequency_cm-1": 588, "symmetry": "Bg", "relative_intensity": null, "raman_active": true, "kinetic_energy": "O 100%", "motion": "stretches Os–O antisymmetrically"}, {"frequency_cm-1": 625, "symmetry": "Au (∥ b)", "relative_intensity": 4, "raman_active": false, "kinetic_energy": "O 85%", "motion": "stretches Os–O antisymmetrically"}, {"frequency_cm-1": 636, "symmetry": "Bg", "relative_intensity": null, "raman_active": true, "kinetic_energy": "O 99%", "motion": "stretches Os–O antisymmetrically"}, {"frequency_cm-1": 698, "symmetry": "Bg", "relative_intensity": null, "raman_active": true, "kinetic_energy": "O 100%", "motion": "stretches Os–O symmetrically"}, {"frequency_cm-1": 709, "symmetry": "Ag", "relative_intensity": null, "raman_active": true, "kinetic_energy": "O 100%", "motion": "stretches Os–O symmetrically"}]}, "ground_state": {"method": "r²SCAN", "program": "our DFT code", "energy_above_hull_meV_per_atom": 0, "magnetic_order_without_4f_moments": "antiferromagnetic"}, "notes_on_the_results": {"notes": ["The second strongest line, at 566 cm⁻¹, is 84% as strong as the strongest, so a small error could make them change places.", "The Born charges, as means over directions and each element's atoms, are 1.41 for Li, 4.01 for Sm, 5.01 for Os and −2.41 for O. A line's dipole needn't follow from the mean Born charges, since their principal values run from −3.78 to −1.46 for O.", "The remaining notes are on the crystal's structure and ground state.", "The ground state's band edges weren't searched for again with spin–orbit coupling, so its gap with that may be too wide.", "Without a U, the gap in r²SCAN of a compound with moments on an open d shell can be several times too narrow."]}, "run_times": {"this_property": ["Our DFT code, r²SCAN finite-difference Γ-point phonons with their ground state (40 atoms, 48 k-points, spin-polarised): 2.8 h on 16 vCPUs (AMD EPYC).", "Our DFT code, r²SCAN single point with Berry-phase polarisation, 61 runs (40 atoms, 5×5×5 k-mesh, spin-polarised): 70 s to 2.8 min each on 16 vCPUs (AMD EPYC), summing to 2.2 h.", "Our DFT code, HSE06 single point (40 atoms, 16 k-points, spin-polarised): 18 min on 16 vCPUs (AMD EPYC).", "Our DFT code, HSE06 DFPT permittivity and Born charges with their ground state (40 atoms, 16 k-points, spin-polarised): 72 min on 32 vCPUs (AMD EPYC).", "Together these used 122 vCPU-hours."]}}